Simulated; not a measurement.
{"formula": "MgHPO3·6H2O", "space_group": "R3", "property": "relaxed structure and formation energy", "method": {"name": "r²SCAN+rVV10", "program": "dft", "known_error": "On molecular and organic crystals with hydrogen in our tests, none with a Hubbard U, it put 14 formation energies 0.1 eV per atom below their measured enthalpies, and made volumes 5% too small, on average. Its competing phases and elements may have used any of our builds. Put on one zero, their energies agreed within 0.13 meV per atom in nine of ten, but about one magnetic run in fifty ended in another state."}, "notes": ["A learned potential took the relaxation's first steps, and DFT finished it. No distortion of lower symmetry was looked for, except any that an order of spins or orbitals brings, so the crystal may be unstable against one.", "The hull is built from a list of measured and predicted phases of these elements, in the same method. Most of those were relaxed by a learned potential and then loosely by DFT, which in a few left the potential's cell as it was.", "The formation energy leaves out zero-point energy, which matters with so much hydrogen.", "The cohesive energy is relative to free atoms, and not to free molecules.", "A label such as H1 counts that element's sites, in the structure's order.", "The formation energy is relative to hcp Mg, H₂ molecules, black P (measured enthalpies usually start from red P or else from white P, which lies higher) and O₂ molecules.", "Our list of phases has no other structure of this formula, so none was compared.", "In a crystal of molecules, the gap in r²SCAN+rVV10 was typically 35 to 45% narrower than by G₀W₀ in our tests."], "values": {"formation_energy_eV_per_atom": -1.384, "energy_above_hull_meV_per_atom": 7, "cohesive_energy_eV_per_atom": 3.94, "band_gap_eV": 6.27, "gap_is_direct": false, "least_direct_gap_eV": 6.35, "density_g_per_cm3": 1.77, "volume_Å3_per_atom": 8.3, "magnetic_order": "none", "dimensions_of_bonding": 0, "is_polar": true, "nearest_neighbours_Å": {"H–O": 0.98, "H–P": 1.4, "P–O": 1.53, "Mg–O": 2.05}, "neighbours": {"Mg": "6 O (3 at 2.05 and 3 at 2.11 Å) [MgO₆ octahedron, angles 87 to 94°]", "H1": "1 P at 1.40 Å", "H2, H3 and H5": "1 O at 0.99 Å, facing 1 O at 1.65 to 1.69 Å (O–H···O 170 to 176°)", "H4": "1 O at 0.98 Å, facing 1 O at 1.80 Å (O–H···O 166°)", "P": "1 H at 1.40 Å and 3 O at 1.53 Å", "O1 and O2": "2 H at 0.98 to 0.99 Å (104 to 108° apart) and 1 Mg at 2.05 to 2.11 Å", "O3": "1 P at 1.53 Å"}, "lowest_mixture_of_other_formulas": [{"formula": "MgHPO4·3H2O", "space_group": "Pbca", "share_of_atoms": 0.667, "formation_energy_eV_per_atom": -1.685, "structure_is_from": "the Materials Project"}, {"formula": "H2O", "space_group": "R-3", "share_of_atoms": 0.25, "formation_energy_eV_per_atom": -1.067, "structure_is_from": "the Materials Project"}, {"formula": "H2", "space_group": "I4/mmm", "share_of_atoms": 0.083, "formation_energy_eV_per_atom": -0.004, "structure_is_from": "the Materials Project"}], "energy_above_that_mixture_meV_per_atom": 7}, "measured": ["Measured at 293 K: a = 8.868 Å and c = 9.150 Å (Powell et al., Acta Crystallographica C, 1994; COD 2009567). The relaxed volume is 4.1% smaller. In the measured cell, the relaxed fractional coordinates put every atom within 0.09 Å of its measured place.", "Measured: volume 8.53 Å³/atom (108 K, diffraction)."], "structure": {"cell": {"a": 8.762, "c": 8.992}, "sites": [["Mg", "3a", 0, 0, 0.0027], ["H", "3a", 0, 0, 0.3623], ["H", "9b", 0.0317, 0.4618, 0.8362], ["H", "9b", 0.0786, 0.7312, 0.5519], ["H", "9b", 0.1462, 0.3678, 0.8304], ["H", "9b", 0.1731, 0.695, 0.4209], ["P", "3a", 0, 0, 0.5182], ["O", "9b", -0.0032, 0.1957, 0.1256], ["O", "9b", 0.1423, 0.6672, 0.5277], ["O", "9b", 0.1868, 0.1325, 0.5708]], "relaxed_in": "r²SCAN+rVV10", "before_relaxation": {"source": "a measured one from the Crystallography Open Database", "space_group": "R3", "cell": {"a": 8.868, "c": 9.15}, "sites": [["Mg", "3a", 0, 0, 0], ["H", "3a", 0, 0, 0.3676], ["H", "9b", 0.0335, 0.467, 0.833], ["H", "9b", 0.0826, 0.7333, 0.5517], ["H", "9b", 0.1446, 0.3768, 0.8281], ["H", "9b", 0.1738, 0.696, 0.4243], ["P", "3a", 0, 0, 0.5205], ["O", "9b", 0.0022, 0.1962, 0.1249], ["O", "9b", 0.145, 0.6713, 0.528], ["O", "9b", 0.1837, 0.1315, 0.5712]]}}, "notes_on_the_results": {"notes": ["The strongest bonds, judged by their lengths, form separate MgO₆H₁₂ and HPO₃ groups, and the shortest contact between those is H–O at 1.65 Å. Between atoms other than H it is O–O at 2.64 Å.", "No moments survive from a start with parallel spins.", "The band gap is indirect, from the zone-boundary point k = (0, 1, 0.5) to Γ. The least direct gap lies at Γ. Here k is in the reciprocal axes of the conventional cell."]}, "run_times": {"relaxation_and_ground_state": ["The learned potential PET-MAD, first guess at the structure, which DFT may not use (24 atoms): 23 s on 4 vCPUs (AMD EPYC).", "r²SCAN+rVV10 single point (24 atoms, 54 k-points, spin-polarised): 8 s on 16 vCPUs (AMD EPYC).", "r²SCAN+rVV10 relaxation, 2 runs (24 atoms): 7 s (250 k-points, 2 steps) and 11 s (54 k-points, 9 steps) on 16 vCPUs (AMD EPYC).", "r²SCAN+rVV10 single point with band energies (24 atoms, 54 k-points, bands at 70 k-points): 7 s on 16 vCPUs (AMD EPYC).", "r²SCAN+rVV10 single point with band energies (24 atoms, 54 k-points, bands at 13 k-points): 10 s on 4 vCPUs (AMD EPYC).", "Together these used 11 vCPU-minutes."]}}